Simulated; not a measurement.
{"formula": "Rb3BiCl6", "space_group": "P2_1/c", "property": "effective masses", "method": {"name": "r²SCAN+rVV10 without spin–orbit coupling or phonons, as the bare bands' conductivity masses, averaged over each edge's carriers at 300 K", "program": "The DFT code and BoltzTraP2 26.3.1"}, "notes": ["A carrier's mass is the harmonic mean over directions.", "The distance to the next band is the least at one k-point, among the states within 0.1 eV of the edge.", "Spin–orbit coupling on its heavy atoms can change the masses markedly.", "Spin–orbit coupling splits a degenerate valence top, and can make the holes' density-of-states mass lighter.", "Coordinates of k are in the reciprocal axes of the conventional cell.", "The remaining notes are on the crystal's structure and ground state.", "Without spin–orbit coupling, the gap in r²SCAN+rVV10 of a compound of Pb, Bi or Po can be far wider than the real one, as it is in PbTe and Bi₂Te₃.", "With spin–orbit coupling a gap in r²SCAN+rVV10 is usually too narrow, so it needn't be nearer the real one than the gap without."], "caution": "Some of these results are doubtful; see the notes after them.", "values": {"electron_mass_mₑ": 2.4, "electron_masses_by_direction_mₑ": {"along b": 1.4, "at 3° from a": 2.8, "at 3° from the normal to the ab plane": 5.9}, "electron_density_of_states_mass_mₑ": 2.4, "effective_density_of_conduction_states_at_300_K_per_cm3": 9.5e+19, "conduction_bottom_at": "zone-boundary point k = (0.5, 0, 0)", "distance_to_the_next_conduction_band_eV": 0.0, "hole_mass_mₑ": 5.8, "hole_masses_by_direction_mₑ": {"along b": 5.1, "at 11° from the normal to the ab plane": 5.5, "at 11° from a": 6.9}, "hole_density_of_states_mass_mₑ": 6.4, "effective_density_of_valence_states_at_300_K_per_cm3": 4e+20, "valence_top_at": "zone-boundary point k = (0, 0.5, 0.5)", "distance_to_the_next_valence_band_eV": 0.0}, "structure": {"cell": {"a": 7.533, "b": 8.278, "c": 12.914, "beta": 122.96}, "sites": [["Rb", "2a", 0, 0, 0], ["Rb", "4e", 0.2103, 0.0832, 0.7446], ["Bi", "2d", 0.5, 0, 0.5], ["Cl", "4e", 0.1526, 0.1703, 0.4479], ["Cl", "4e", 0.2668, 0.7225, 0.4254], ["Cl", "4e", 0.403, 0.058, 0.2684]], "relaxed_in": "r²SCAN+rVV10", "starting_structure": "a calculated one from the Open Quantum Materials Database"}, "ground_state": {"method": "r²SCAN+rVV10", "program": "dft", "energy_above_hull_meV_per_atom": 20, "magnetic_order": "none"}, "notes_on_the_results": {"notes": ["Two bands meet at the valence top, to within 5 meV.", "The remaining notes are on the crystal's structure and ground state.", "The crystal lies 20 meV per atom above another structure of this formula, one built by analogy with a form of Rb₃TlCl₆, in space group P2_1/c too but with its atoms arranged differently."], "on_the_method": {"known_error": "We have no test on bands as narrow as its holes', whose masses depend strongly on the functional, and whose real carriers often hop as small polarons."}}, "run_times": {"this_property": ["r²SCAN+rVV10 single point with band energies, 5 runs (20 atoms, 18 k-points): from 11 s (bands at 32 k-points) to 2.1 min (bands at 320 k-points) on 16 vCPUs, summing to 3.7 min.", "BoltzTraP2, band interpolation and Boltzmann transport (20 atoms, 8 bands, 280 irreducible k-points): 5 s on 4 vCPUs (AMD EPYC).", "Together these used 60 vCPU-minutes."]}}